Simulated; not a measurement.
{"property": "capture of carriers at a defect's level", "host": "wurtzite GaN", "formula": "GaN", "space_group": "P6_3mc", "defect": "Cd on a site of Ga next to Li on a site of Ga", "symbol": "Cd_Ga–Li_Ga", "level": "(+1/0)", "series": ["Capture at the levels of Cd_Ga–Li_Ga in wurtzite GaN", "Capture at the (+1/0) level of Cd_Ga in wurtzite GaN, alone and with a neighbouring defect", "Capture at the (+1/0) level of Li_Ga in wurtzite GaN, alone and with a neighbouring defect"], "method": "Every value is calculated by DFT, and not measured, in our plane-wave PAW DFT code. Each is under its method's name: the screened hybrid HSE06; DD-r²SCAN, which is r²SCAN with a share of 1/ε∞ = 0.184 of unscreened exact exchange; the middle-range hybrid HISS; or plain r²SCAN, whose gap is too narrow. The cell has 156 sites, on r²SCAN's lattice, with one mean-value k-point and smooth cutoffs centred on 480 eV (HSE06 and HISS) and 510 eV (DD-r²SCAN and r²SCAN). Each charge's start came from a search of many sites, shapes and spins in r²SCAN and HSE06, on an earlier build. HSE06 relaxed those starts. To find two states that a downhill path joins, one charge's structure is then given the other charge and relaxed. Each method relaxed both states at those spins, and followed each along the line through the minima, with closed shells kept unpolarised. Lower electronic states were searched for at both minima's structures, and not at the other points. The points take a looser SCF tolerance than the default, which moved a test's energy by under 0.2 meV. Where the carrier leaves its orbital on the defect, the difference of the two curves is extended as a straight line. Levels have Kumagai and Oba's correction (Phys. Rev. B 89, 195205), and count from that method's own band edges. The ions beyond the cell are added, as a second vibration that a point charge displaces, to the relaxation energies, Huang–Rhys factors, light, barriers and cross-sections. Cross-sections follow Alkauskas, Yan and Van de Walle (Phys. Rev. B 90, 075202), on each method's anharmonic curves. All take HSE06's electron–phonon coupling with the bands within 26 meV of the edge, uncorrected for the cell's charge, and a point charge's Sommerfeld factor at HSE06's harmonic mean mass. That analysis is by our own code. There is no spin–orbit coupling, dispersion term, vibrational entropy or narrowing of the gap by vibrations.", "lab_check": {"result": "This kind missed most of the marks that were set before it was compared with measurements. Only its levels passed. The figures are HSE06's, mostly for Si, Ge and GaN, and no gate oxide or silicon nitride was checked.", "levels": "Passed in HSE06 and DD-r²SCAN, and missed in the other two. 55 of 57 were found, and missed by 0.13 eV on average (10% of the gap), and by up to 0.67. DD-r²SCAN's missed by 0.13, HISS's by 0.18 and r²SCAN's by 0.28. Differences within a host missed by 0.14 eV, which is 90% of their mean size, though those over 0.2 eV had the right sign in 93% of pairs. The only three in oxides (Ga₂O₃ and ZnO) were all about 0.4 eV too shallow (34 to 71% of their depth). HSE06's gaps of GaN and AlN are 8% too narrow, and the other hybrids' 5 to 16% too wide. Oxides' gaps may be further off.", "relaxation_energies": "Missed. 20 were too large by 0.17 eV on average (53% of the measured mean), as an offset and not a factor, and the other hybrids' were larger still. In GaN about 0.07 eV of that comes from how the measured ones are defined. Changes within a host were good to 28%, and those over 0.1 eV had the right sign in 96% of pairs. Ten phonon energies were 37% too low, largely as they leave out the ions beyond the cell.", "light": "Missed. All 16 energies were too low, by 0.45 eV on average (17%; DD-r²SCAN's missed by 12% and HISS's by 11%) and by up to 1.3 in ZnO, though changes over 0.2 eV within a host all had the right sign. Ten widths in GaN were within 11% on average, but their order was unreliable.", "cross_sections": "Missed badly. 30 of 44 got a value. The 16 that release under three times their relaxation energy were off by a median factor of 10, and by up to 10⁵. The other 14 were off by a median factor of about 6,000, and by up to 10¹⁰ or more, nearly all too low, as were all 7 at attractive centres.", "barriers": "Missed. The cross-sections' own had a value for only 11, which missed by 0.02 eV on average, or as much as their size. Of the 16 classical barriers on the curves, 8 were under 0.1 eV, and the rest were 0.12 to 2.3 eV. So a high barrier or a small cross-section here doesn't show that the real capture is slow."}, "known_error": "A random sample, of 69 levels of 25 defects, was repeated in HSE06 in a cell about twice as large, at one k-point. In gaps over 2 eV the levels moved by 0.3% of the gap on average, the relaxation energies by 1.5% of their mean and the barriers by 5% of theirs. In narrower gaps those were 1.3%, 7% and 27%, the last mostly in a few cases. Cross-sections typically moved under twofold, but at worst by over 10⁵ (in Ge). By the later, fuller set of those repeats, about one in nine distances between the minima, and one in seven Huang–Rhys factors, moved by 10% or more. Searching 26 crossings in all coordinates changed their barriers by about 20% of their mean, and lowered 5 by over 0.1 eV. In a small cell, VASP's HSE06 repeated 172 sums of the two relaxation energies to 0.3% of their mean in the wider gaps, and to 0.5% in the narrower. In one more it ended in another electronic state, and was 55% higher. A barrier that rests on an extended curve is rough. Searching 61 defects again, with three times the random moves, found a lower state at 7 of their 183 stable charges (4%).", "definitions": "Q is the mass-weighted distance along the straight line from the higher charge's minimum (x = 0) to the lower's (x = 1). A charge's relaxation energy is its energy at the other's structure above its own minimum. Its phonon energy is from the cell's curvature along Q about that minimum, and its Huang–Rhys factor counts the phonons in its relaxation. A barrier on the curves is the least classical energy at which the two states meet, with the carrier at its band's edge. Tunnelling or a crossing off the line can make a real activation energy far lower, and a repulsive centre's field adds to it. Marcus's is (released − λ)²/4λ, for the mean relaxation energy λ, where the two are within twofold. A capture is inverted if it releases more than the final charge's relaxation energy. Light's energies are vertical ones, between the level and that band's edge. They're given where they lie in the gap and both charges keep the carrier on the defect, and don't show that it glows. A width is at half height, for a Gaussian. It takes one vibration along the line for all those in the cell, and so is narrower than they would give wherever soft and stiff ones both take part. A cross-section is for direct capture by many phonons alone, into one final structure, and is the coefficient over √(3kT/m), with the density-of-states mass. It leaves out capture through excited or hydrogen-like states, other vibrations, Auger capture and light, so a real one can be far larger. The carrier is taken to be in its band, though many oxides trap holes by themselves. A host's atom between the sites, with an empty site beside it, has sometimes just swung aside by about 1 Å, with its bonds whole. A small v is a vacancy.", "notes_with_values_in_HSE06_unless_they_name_another_method": ["Some of these results are doubtful; see the notes after them."], "band_gap_eV": {"HSE06": 3.21, "DD-r²SCAN": 3.69, "HISS": 4.06, "r²SCAN": 2.36}, "level_above_valence_band_eV": {"HSE06": 0.12, "DD-r²SCAN": 0.41, "HISS": 0.53, "r²SCAN": 0.03}, "distance_between_the_minima_u½Å": {"HSE06": 1.87, "DD-r²SCAN": 1.92, "HISS": 1.98, "r²SCAN": 1.97}, "longest_move_of_an_atom_Å": {"HSE06": 0.15, "DD-r²SCAN": 0.14, "HISS": 0.14, "r²SCAN": 0.11}, "part_of_each_relaxation_energy_from_ions_beyond_the_cell_eV": 0.14, "states": [{"charge": 1, "net_spin_μB": 2, "structure_in_HSE06": "One Cd lies on a 4-fold site of Ga, with 3 N at 2.14 Å. Those two atoms are 3.18 Å apart. Of the host's other atoms, these have drawn together: N–N from 3.18 to 1.37 Å. Of the host's other atoms, these have drawn apart: N–Ga from 1.95 to 3.30 Å.", "relaxation_is_a_rough_one_from_an_extended_curve_in": "HSE06, DD-r²SCAN and r²SCAN", "relaxation_energy_eV": {"HSE06": 0.6, "DD-r²SCAN": 0.62, "HISS": 0.75, "r²SCAN": 0.62}, "phonon_energy_meV": {"HSE06": 33, "DD-r²SCAN": 34, "HISS": 36, "r²SCAN": 35}, "Huang_Rhys_factor": {"HSE06": 15.0, "DD-r²SCAN": 15.0, "HISS": 19.0, "r²SCAN": 15.0}}, {"charge": 0, "net_spin_μB": 1, "structure_in_HSE06": "One N lies between the sites, with 1 N at 1.37 Å, 1 Li at 2.01 Å and 2 Ga at 2.01 Å. One Cd lies on a 4-fold site of Ga, with 3 N at 2.14 to 2.16 Å. One Li lies 0.34 Å from a 4-fold site of Ga, with 4 N at 1.89 to 2.02 Å. A 4-fold site of N is empty, 1.01 Å from the N, 4.86 Å from the Cd and 2.16 Å from the Li.", "relaxation_energy_eV": {"HSE06": 0.71, "DD-r²SCAN": 0.74, "HISS": 0.83, "r²SCAN": 0.86}, "phonon_energy_meV": {"HSE06": 38, "DD-r²SCAN": 38, "HISS": 40, "r²SCAN": 41}, "Huang_Rhys_factor": {"HSE06": 16.0, "DD-r²SCAN": 17.0, "HISS": 19.0, "r²SCAN": 19.0}}], "electron_capture": {"reaction": "Cd_Ga–Li_Ga(+1) + e⁻ → Cd_Ga–Li_Ga(0)", "centre": "attractive", "energy_released_eV": {"HSE06": 3.09, "DD-r²SCAN": 3.28, "HISS": 3.53, "r²SCAN": 2.34}, "barrier_rests_on_an_extended_curve_in": "HSE06, DD-r²SCAN and HISS", "Marcus's_barrier_eV": {"HSE06": 2.28, "DD-r²SCAN": 2.48, "HISS": 2.37, "r²SCAN": 0.87}, "emitted_light_eV": {"HSE06": 2.39, "DD-r²SCAN": 2.54, "HISS": 2.7, "r²SCAN": 1.48}, "its_width_at_0_K_eV": {"HSE06": 0.44, "DD-r²SCAN": 0.44, "HISS": 0.47, "r²SCAN": 0.49}, "doubts_on_the_cross_section": "In HSE06 the capture releases over three times its relaxation energy, where one vibration gives far too little, and other routes usually take over. An attractive centre often captures much faster through its hydrogen-like states.", "direct_multiphonon_cross_section_at_300_K_cm²": {"HSE06": "under 1e-24", "DD-r²SCAN": "under 1e-24", "HISS": "under 1e-24", "r²SCAN": 1.3e-21}, "in_HSE06": {"coupling_eV_per_u½Å": 0.012, "coupling_taken_at": "Cd_Ga–Li_Ga(+1)", "Sommerfeld_factor_at_300_K": 7.4}}, "hole_capture": {"reaction": "Cd_Ga–Li_Ga(0) + h⁺ → Cd_Ga–Li_Ga(+1)", "centre": "neutral", "energy_released_eV": {"HSE06": 0.12, "DD-r²SCAN": 0.41, "HISS": 0.53, "r²SCAN": 0.03}, "barrier_rests_on_an_extended_curve_in": "HSE06, DD-r²SCAN and r²SCAN", "barrier_on_the_curves_eV": {"DD-r²SCAN": 0.02, "HISS": 0.02}, "Marcus's_barrier_eV": {"HSE06": 0.11, "DD-r²SCAN": 0.03, "HISS": 0.02, "r²SCAN": 0.17}, "absorbed_light_that_frees_the_carrier_eV": {"HSE06": 0.82, "DD-r²SCAN": 1.16, "HISS": 1.36, "r²SCAN": 0.88}, "direct_multiphonon_cross_section_at_300_K_cm²": {"HSE06": 4.6e-16, "DD-r²SCAN": 1.5e-14, "HISS": 1.5e-14, "r²SCAN": 4.9e-17}, "its_range_among_the_hybrids_in_decades": 1.5, "in_HSE06": {"coupling_eV_per_u½Å": 0.05, "coupling_taken_at": "Cd_Ga–Li_Ga(+1)", "Sommerfeld_factor_at_300_K": 1.0, "coefficient_at_300_K_cm³_per_s": 4.6e-09, "cross_section_cm²": {"150 K": 1.4e-16, "450 K": 8.2e-16}, "its_activation_energy_near_300_K_eV": 0.04}}, "agreement_between_methods": {"the_level_lies": {"in the gap's lower half": "HSE06, DD-r²SCAN, HISS and r²SCAN"}, "the_lower_barrier_on_the_curves_is": {"the hole's": "HSE06, DD-r²SCAN, HISS and r²SCAN"}, "the_electron's_capture_is": {"inverted": "HSE06, DD-r²SCAN, HISS and r²SCAN"}, "the_hole's_capture_is": {"not inverted": "HSE06, DD-r²SCAN, HISS and r²SCAN"}, "range_of_λ_among_the_hybrids_as_percent_of_its_mean": 20}, "atoms_in_HSE06": {"orbital_that_takes_the_carrier": "By Löwdin's projections at x = 0.5 and one k-point, which can make like atoms differ, it has 62% on N4 (mostly p), 7% on N11 (mostly p) and 6% on N10 (mostly p), and 7% on the half of the atoms that is furthest from the defect.", "bonds_and_near_distances_that_change_most_Å_from_+1_to_0": ["N4–Li1 2.057 → 1.887", "Ga3–N4 1.970 → 1.894", "N4–Ga2 1.966 → 1.896", "N4–Ga1 1.947 → 1.879", "Ga3–N8 1.919 → 1.959", "N9–Ga1 1.941 → 1.979"], "columns": "atom | place at x = 0, in Å from the defect's middle | move to x = 1, in Å | moments at x = 0 and 1, in μB | Bader charges likewise", "nearest_atoms": ["Cd1 | 1.58 -0.13 -0.10 | -0.03 0.02 -0.01 | 0.02 0.02 | 0.99 1.00", "Li1 | -1.58 0.13 0.10 | 0.00 0.02 -0.02 | 0.06 0.03 | 0.87 0.86", "N1 | -1.58 -0.11 1.94 | 0.00 -0.02 0.01 | 0.01 0.01 | -1.76 -1.75", "N2 | -2.25 -1.38 -1.01 | 0.00 -0.03 0.00 | 0.38 0.38 | -0.93 -0.92", "N3 | -0.88 -1.38 -1.01 | 0.00 -0.03 0.00 | 0.37 0.37 | -0.93 -0.92", "N4 | -1.58 1.95 -0.85 | 0.01 -0.13 0.06 | 0.70 0.00 | -1.31 -1.76", "N5 | 1.58 -0.16 2.04 | 0.00 0.00 0.00 | 0.01 0.01 | -1.63 -1.64", "N6 | 1.58 1.88 -0.83 | -0.01 0.02 0.00 | 0.01 0.00 | -1.64 -1.64", "N7 | 3.32 -1.16 -0.81 | -0.01 0.01 0.00 | 0.00 0.00 | -1.64 -1.64", "Ga1 | -3.21 2.66 -0.07 | 0.09 -0.03 -0.05 | 0.03 0.00 | 1.69 1.69", "Ga2 | 0.06 2.71 -0.08 | -0.08 -0.03 -0.05 | 0.02 0.00 | 1.69 1.69", "Ga3 | -1.57 1.74 -2.81 | 0.00 0.01 0.12 | 0.02 0.00 | 1.70 1.69", "N8 | -1.57 -0.06 -3.48 | 0.00 0.01 0.00 | 0.01 0.00 | -1.68 -1.69", "N9 | -4.75 1.71 -0.76 | 0.00 0.01 0.00 | 0.00 0.00 | -1.67 -1.67", "N10 | -3.16 4.46 -0.76 | -0.01 0.02 0.01 | 0.06 0.00 | -1.66 -1.69", "N11 | 0.00 4.52 -0.76 | 0.01 0.01 0.01 | 0.05 0.00 | -1.66 -1.69"]}, "curves_in_HSE06": {"columns": "x | Q in u½Å | the cell's energy in eV above its own minimum, of Cd_Ga–Li_Ga(+1) | of Cd_Ga–Li_Ga(0). Brackets mark a point that the curve leaves out, as one charge's electrons are changing their state there or before it, and a dash one that wasn't obtained.", "points": ["-2.41 | -4.51 | 2.585 | –", "-1.75 | -3.27 | 1.391 | (3.481)", "-1.14 | -2.13 | 0.597 | 2.389", "-0.56 | -1.05 | 0.146 | 1.322", "0.00 | 0.00 | 0.000 | 0.562", "0.25 | 0.47 | 0.028 | 0.321", "0.50 | 0.94 | 0.109 | 0.145", "0.75 | 1.41 | (0.216) | 0.037", "1.00 | 1.87 | (0.226) | 0.000", "1.49 | 2.79 | (0.382) | 0.147", "1.98 | 3.72 | (0.842) | 0.611", "2.47 | 4.63 | (1.635) | 1.413", "2.97 | 5.57 | (2.826) | 2.617"]}, "host_crystal": {"primitive_cell_Å": ["3.1839 0.0000 0.0000", "-1.5920 2.7574 0.0000", "0.0000 0.0000 5.1846"], "supercell_matrix": [[3, -1, 1], [-2, -3, 2], [1, -2, -2]], "nearest_image_Å": 12.6, "means_over_directions_in_r²SCAN": {"optical_permittivity": 5.43, "static_permittivity": 9.95, "mean_longitudinal_optical_phonon_meV": 91}, "masses_of_one_band_and_valley_in_HSE06": {"electron": {"density_of_states": 0.2, "harmonic_mean": 0.2}, "hole": {"density_of_states": 1.4, "harmonic_mean": 0.51}}}, "notes_on_the_results": {"notes_with_values_in_HSE06_unless_they_name_another_method": ["The search for starts, in HSE06 or r²SCAN, met a state well under its own lowest Cd_Ga–Li_Ga(+1), at this charge or another, in which the host had rearranged further or another defect had formed. That state wasn't taken as a start."]}, "run_times": ["HSE06 relaxation and search for lower electronic states in our DFT code, 3 runs (156 atoms): 26 to 36 s each on one H100.", "HSE06 in our DFT code: both charges' relaxations, the points of both curves, and the searches for lower electronic states (156 atoms): 267 s on one H100.", "HSE06 relaxation of the perfect supercell, and band edges in the primitive cell, in our DFT code (156 atoms): 19 s on one H200.", "HSE06 electron–phonon couplings with the band edges in our DFT code (156 atoms): 155 s on one H100.", "DD-r²SCAN in our DFT code: both charges' relaxations, the points of both curves, and the searches for lower electronic states (156 atoms): 315 s on one H100.", "DD-r²SCAN relaxation of the perfect supercell, and band edges in the primitive cell, in our DFT code (156 atoms): 17 s on one H200.", "HISS in our DFT code: both charges' relaxations, the points of both curves, and the searches for lower electronic states (156 atoms): 375 s on one H100.", "HISS relaxation of the perfect supercell, and band edges in the primitive cell, in our DFT code (156 atoms): 28 s on one H200.", "r²SCAN in our DFT code: both charges' relaxations, the points of both curves, and the searches for lower electronic states (156 atoms): 1,281 s on 32 vCPUs (Intel Xeon 6975P-C).", "r²SCAN relaxation of the perfect supercell, and band edges in the primitive cell, in our DFT code (156 atoms): 12 s on one H200."]}